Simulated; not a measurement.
{"formula": "Sc8Co2In", "space_group": "C2/m", "property": "magnetic ground state among collinear orders", "method": {"name": "r²SCAN", "program": "dft", "known_error": "On metals of V to Ni other than oxides and halides in our tests, it told rightly whether a magnet has a net moment or is an antiferromagnet in 82 of 96, made strong magnets' net moments 14% too large on average, and gave moments to 13 of 22 that have no magnetic order. Its competing phases and elements may have used any of our builds. Put on one zero, their energies agreed within 0.13 meV per atom in nine of ten, but about one magnetic run in fifty ended in another state."}, "notes": ["The moments are spins alone, and a site's is that within a sphere whose radius is about 0.4 of its atom's shortest bond.", "A label such as Sc1 counts that element's sites, in the structure's order.", "r²SCAN puts the magnetic metals Cr, Fe and Co too low in energy beside many of their compounds, so one that has been made can seem unstable, most of all where that element is among its competing phases.", "Plain r²SCAN's moments in the antiferromagnetic metals that we tested were about right where the measured ones are large, but 1 to 2 μB too high where those are about 2 μB or less. Plain r²SCAN also gives moments, small or large, to many metals that have no magnetic order."], "caution": "Some of these results are doubtful; see the notes after them.", "structure": {"cell": {"a": 8.223, "b": 12.329, "c": 4.794, "beta": 102.94}, "sites": [["Sc", "4g", 0, 0.2523, 0], ["Sc", "4i", 0.3855, 0, 0.199], ["Sc", "8j", 0.1956, 0.1327, 0.5742], ["Co", "4h", 0, 0.3122, 0.5], ["In", "2a", 0, 0, 0]], "relaxed_in": "r²SCAN", "starting_structure": "a calculated one from the Alexandria database"}, "values": {"magnetic_order": "antiferromagnetic", "kind_of_order_is_decided_in_this_method": true, "net_moment_μB_per_formula_unit": 0.0, "site_moments_μB": {"Sc1": [0.1, -0.1], "Sc2": [0.17, -0.17], "Sc3": [0.16, -0.16], "Co": [0.82, -0.82], "In": [0.04, -0.04]}, "list_of_orders": [{"order": "the ground state's order (spins opposed in all of the Co–Co pairs at 4.40 Å, none at 4.60 Å and none at 4.78 Å)", "energy_meV_per_magnetic_atom": -14.5}, {"order": "spins opposed in half of the Co–Co pairs at 4.40 Å, none at 4.60 Å and none at 4.78 Å", "energy_meV_per_magnetic_atom": -5.1}, {"order": "spins opposed in none of the Co–Co pairs at 4.40 Å, all at 4.60 Å and all at 4.78 Å", "energy_meV_per_magnetic_atom": -2.0}, {"order": "parallel spins", "energy_meV_per_magnetic_atom": 0}]}, "ground_state": {"method": "r²SCAN", "program": "dft", "energy_above_hull_meV_per_atom": 84}, "notes_on_the_results": {"notes": ["By their coarse meshes of k-points, the list's energies can be several meV off.", "Spins are opposed in all of the Co–Co pairs at 4.39 Å and in none at 4.63 Å. The spins form alternating (100) layers, 4.0 Å apart.", "This is the lowest state found from 13 collinear starts. The list's distances and energies, per Co, are from rougher runs with fewer k-points, on the structure relaxed from parallel spins. With the two compared states relaxed and with the full k-points, this state lies 16.0 meV per Co below parallel spins. The list leaves out further states, from 0.0 up."]}}